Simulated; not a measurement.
{"formula": "NiAgZn2", "space_group": "P4/mmm", "property": "magnetic moments under pressure", "method": {"name": "r²SCAN, from cells of slightly less and more volume with the shape and atoms relaxed, at 0 K", "program": "dft", "known_error": "In our tests of r²SCAN on three strongly magnetic metals, the net moment's fall with pressure was within 12% of the measured one in two of them, but three times too small in YFe₂, and in 29 crystals whose d ln m/d ln V was 1 or more, another meta-GGA found no magnetic order in half, and typically differed by a factor of two in the rest."}, "caution": "Some of these results are doubtful; see the notes after them.", "structure": {"cell": {"a": 2.793, "c": 6.961}, "sites": [["Ni", "1a", 0, 0, 0], ["Ag", "1b", 0, 0, 0.5], ["Zn", "2h", 0.5, 0.5, 0.216]], "relaxed_in": "r²SCAN", "starting_structure": "a calculated one from the Alexandria database"}, "values": {"log_moment_slope_with_log_volume": null, "hydrostatic_bulk_modulus_GPa": 126}, "ground_state": {"method": "r²SCAN", "program": "dft", "energy_above_hull_meV_per_atom": 31, "magnetic_order": "ferromagnetic", "kind_of_order_is_decided_in_this_method": false}, "notes_on_the_results": {"notes": ["With 2% less and more volume (steps of 0.02 in ln V), and the shape and atoms relaxed, in the same magnetic order, the pressure changes by +2.65 and −2.37 GPa, which is a bulk modulus of 126 GPa. Each 1% of volume changes a by 0.17% and c by 0.65%.", "The integral of the spin density's size, which is 0.08 μB per atom, changes by −2.30% when squeezed and by +1.17% when stretched. Those make no single slope, as where the spin state changes. The squeezed side alone gives a d ln m/d ln V of 1.15 and the stretched side 0.58, and neither counts as a result.", "The remaining notes are on the crystal's structure and ground state.", "The magnetic order is undecided, since the lowest states are too close to rank with confidence. DFT often gives a metal weak moments that the real one lacks, so this one's may not be real."]}, "run_times": {"this_property": ["r²SCAN relaxation in a fixed cell, 5 runs (4 atoms, 3,888 k-points, spin-polarised): from 14 s (1 step) to 21 s (3 steps) on 16 vCPUs (AMD EPYC), summing to 89 s."]}}